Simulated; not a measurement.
{"formula": "BaCoP2O7", "space_group": "P-1", "property": "vacancy", "of": {"defect": "Co vacancy", "charge": 0}, "method": {"name": "r²SCAN+U (U = 2.3 eV on Co) supercell, relaxed in a fixed cell", "program": "dft", "known_error": ""}, "notes": ["It is in an antiferromagnetic supercell of 88 atoms that repeats every 10.4 Å.", "With a U, the energy of elemental Co has a shift that is fitted to measured formation enthalpies.", "In the compound the chemical potential of Co is at most its element's, and wherever it is lower, the vacancy costs less by as much.", "Only the neutral defect was calculated, though in a crystal with a gap a charged one may cost less.", "The remaining notes are on the crystal's structure and ground state.", "In our tests on oxides, the gap in r²SCAN with a U missed measured ones by 0.5 eV on average, and was about as often too wide as too narrow.", "r²SCAN+U can choose the wrong magnetic order, or give one to a crystal that really has none."], "structure": {"cell": {"a": 5.337, "b": 7.33, "c": 7.596, "alpha": 102.75, "beta": 91.89, "gamma": 94.03}, "sites": [["Ba", "2i", 0.2037, 0.2761, 0.4316], ["Co", "2i", 0.1975, 0.1157, 0.8958], ["P", "2i", 0.2912, 0.6884, 0.9008], ["P", "2i", 0.2995, 0.7682, 0.2869], ["O", "2i", 0.0722, 0.8867, 0.2999], ["O", "2i", 0.1048, 0.8438, 0.9105], ["O", "2i", 0.2123, 0.52, 0.7554], ["O", "2i", 0.2726, 0.6262, 0.0912], ["O", "2i", 0.2957, 0.6511, 0.4272], ["O", "2i", 0.4394, 0.2278, 0.1059], ["O", "2i", 0.4533, 0.1113, 0.7032]], "relaxed_in": "r²SCAN+U (U = 2.3 eV on Co)", "starting_structure": "a measured one from the Crystallography Open Database"}, "values": {"formation_energy_with_its_atom_put_in_its_element_eV": 4.97, "element_as": "Co's fitted energy", "change_of_net_moment_muB": 3.0}, "ground_state": {"method": "r²SCAN+U", "program": "dft", "energy_above_hull_meV_per_atom": 0, "magnetic_order": "antiferromagnetic"}, "notes_on_the_results": {"notes": ["Relaxing moves the nearest atoms: 5 O by 0.21 to 0.39 Å outwards. The only distance that shortens by 0.4 Å or more, to under 3.6 Å, is O–O, from 3.86 to 3.44 Å.", "The crystal's gap in r²SCAN+U is 3.85 eV, and the vacancy leaves 2.0 empty states in it, about 0.7 eV above the valence band, and 3.0 empty states in it, about 1.2 eV above the valence band, and 1.0 empty states in it, about 1.6 eV above the valence band, and 1.0 empty states in it, about 2.7 eV above the valence band, and 1.0 empty states in it, about 3.2 eV above the valence band. Further empty levels lie down to about 0.2 eV under the conduction band.", "If Co's charge in the crystal is +2, as was assumed, its vacancy leaves two holes. A U can hold them on single atoms, so relaxations were started with them on chosen atoms, and with none chosen. In the lowest, they go mainly to 1 Co at 3.3 Å and 1 Co at 5.3 Å from the empty site. The moment within those atoms' spheres is 2.9 to 3.0 μB, against 2.6 in the crystal. Every start ended in that state. No start put a lone hole on a single anion. Other placements may be lower.", "A learned potential (PET-OMat) gave DFT its first guess, and found no other low minimum by pushing the atoms around this vacancy. Two further starting structures for DFT had a new bond between two of the vacancy's anions. Those gave no clearly lower form."]}, "run_times": {"this_property": ["The learned potential PET-OMat, relaxations of a supercell with a vacancy (87 atoms, 1 defect position): 2.2 min on 16 vCPUs (AMD EPYC).", "r²SCAN+U relaxation in a fixed cell, 10 runs (6 k-points, spin-polarised): from 1.8 min (88 atoms, 6 steps) to 7.7 min (87 atoms, 20 steps) on 16 vCPUs (AMD EPYC), summing to 52 min.", "r²SCAN+U single point, 3 runs (spin-polarised): from 17 s (44 atoms, 12 k-points) to 1.7 min (87 atoms, 18 k-points) on 16 vCPUs (AMD EPYC), summing to 2.5 min.", "Together these used 15 vCPU-hours.", "Its runs, timed or not, include those on the perfect crystal, but not any shared ones behind its element's energy."]}}